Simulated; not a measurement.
{"material": "I4/mcm Fe₂B(101) on P2₁/m MoTe₂(001)", "family": "joints between two conductors", "design": {"substrate": "MoTe2 P2_1/m", "film": "Fe2B", "fit": 1}, "method": "One abrupt interface between two stoichiometric slabs in vacuum, at 0 K, with the film strained to the substrate. Indices are on the axes of each space group's standard setting. Each crystal was relaxed beforehand in r²SCAN+rVV10 in VASP. The learned potential PET-MAD ranked its faces and endings, and with D3 chose the arrangement, and but for magnetic metals and some other magnets set the film's thinning and inner displacements and each slab's far face, which DFT holds as they are. r²SCAN+rVV10 in our DFT code (PAW, 480 eV, dipole correction) relaxed up to 6 Å on each side of the interface, and the same atoms of each slab alone, for up to three pairs of endings. The values are those of the pair with the highest work of separation less the cost of its two cuts, which is the potential's less what the bare slabs gain in DFT.", "check_against_measurements": {"summary": "The works were compared with published values for 30 pairs. The 6 pairs of solid elements, whose values rest on estimated surface energies, were 0.27 J/m² off (root mean square), but the 24 of a metal on a carbide, nitride or boride, mostly measured as liquid drops and then raised by 28% (the median by which the solid metals' calculated surface energies exceed their liquids' measured surface tensions), were 1.3 J/m² too high on average, and their differences hardly beat predicting none (1.15 against 1.26 J/m²). The work functions of 41 faces, nearly all of elements, were 0.31 eV off, and 0.11 eV too low on average. Works between other compounds, and the distance, are unchecked. About a fifth of the library was added after this comparison: most of its magnets, ordered alloys and semimetals, every crystal of over 24 atoms, and those with Pr, Nd or a noble gas.", "properties": {"work of separation": {"bar": "missed, with an error in a change of 1.18 J/m², against a bar of 0.45 and 1.44 for predicting no change", "least_change_taken_as_resolved": "1.45 J/m²"}, "contact potential": {"bar": "missed, with an error in a change of 0.41 eV, against a bar of 0.30 and 0.82 for predicting no change", "least_change_taken_as_resolved": "0.45 eV"}}}, "warnings": ["Nothing tests how far the two crystals would react in time, or whether this interface could be grown. Other faces, endings or oxygen contents can give very different values."], "caution": "Some of these results are doubtful; see the notes after them.", "substrate": {"formula": "MoTe2", "space_group": "P2_1/m", "lattice_lengths_A": [6.331, 3.497, 14.167], "face": "(001)", "cells_in_the_ending": 1, "outer_planes_before_relaxing": "Te, Te at 0.6 Å, Mo₂ at 2.1 Å", "on_the_relaxed_bare_face": "each element's outermost atom lies at a depth of 0.0 Å for Te and 1.9 Å for Mo", "bare_work_function_eV": 4.77}, "film": {"formula": "Fe2B", "space_group": "I4/mcm", "lattice_lengths_A": [5.081, 5.081, 4.226], "face": "(101)", "cells_in_the_ending": 1, "outer_planes_before_relaxing": "FeB, Fe at 0.5 Å, FeB at 1.8 Å, Fe at 2.2 Å", "on_the_relaxed_bare_face": "each element's outermost atom lies at a depth of 0.0 Å for Fe and 0.4 Å for B", "note": "The lattice lengths are the unstrained crystal's, and the bare levels the strained film's.", "bare_work_function_eV": 4.23}, "fit": "4 cells of Fe₂B(101) on 3 of MoTe₂(001), with [10-1] along [100], in 66.4 Å² and 120 atoms; the film is strained by +3.2% and −4.2% in the plane and +0.5% along its normal", "values": {"work_of_separation_J_per_m2": 1.16, "shortest_distance_across_A": 2.51, "contact_potential_eV": -0.54}, "standard_errors": {"contact_potential_eV": 0.01}, "definitions": {"work_of_separation_J_per_m2": "The energy to part the interface into two relaxed slabs, with the film still strained.", "shortest_distance_across_A": "The shortest distance between an atom of the substrate and one of the film.", "contact_potential_eV": "The film's work function less the substrate's, on the bare faces that join.", "standard_errors": "Rough allowances for tied endings, a field in a slab, charge in r²SCAN's bands or a semimetal's gap on the k-mesh. They aren't statistical, and leave out the method's own error."}, "search": ["the learned potential PET-MAD, with D3's dispersion, relaxed 32 placings of 2 pairs of endings, and has a work of separation of 1.77 J/m² for this one", "MoTe₂ ends, before relaxing and in one cell of its face, in Te, Te at 0.6 Å, Mo₂ at 2.1 Å", "Fe₂B ends, before relaxing and in one cell of its face, in FeB, Fe at 0.5 Å, FeB at 1.8 Å, Fe at 2.2 Å", "the potential has no spin, and was given Cr in place of Fe", "in the search, ferromagnetic Fe₂B kept its bulk's structure throughout"], "other_endings": ["in the same DFT with MoTe₂ ending in another arrangement of the same planes, which ranks 0.01 J/m² behind: contact potential −0.52 eV and work of separation 1.15 J/m², with a bare work function of 4.75 eV for MoTe₂ and Fe–Te nearest across (its joined cell's furthest atom, of Te, moved 0.80 Å; less sure, for a slab that may have changed form)", "another pair of endings ties with the first, in this ranking or in the potential's alone, so its values could have come first"], "bonding": "shortest distance across 2.51 Å (Fe–Te, the film's atom first); contacts within 1.17 times their covalent radii and 0.7 Å of both atoms' shortest: Fe–Te 12.0 per nm² at 2.51–2.88 Å", "structure": {"cell_A": [[0.0, 6.331, 0.0], [-10.492, 0.0, 0.0], [0.0, 0.0, 38.4]], "symbols": "Te Te Mo Mo Te Te Te Te Mo Mo Te Te Te Te Mo Mo Te Te Te Te Mo Mo Te Te Te Te Mo Mo Te Te Te Te Mo Mo Te Te Fe B Fe Fe B Fe Fe B Fe Fe B Fe Fe B Fe Fe B Fe Fe B Fe Fe B Fe Fe B Fe Fe B Fe Fe B Fe Fe B Fe Fe B Fe Fe B Fe Fe B Fe Fe B Fe Fe B Fe Fe B Fe Fe B Fe Fe B Fe Fe B Fe Fe B Fe Fe B Fe Fe B Fe Fe B Fe Fe B Fe Fe B Fe Fe B Fe", "substrate_atoms": 36, "positions_from_the_learned_potential_A": [[-6.12, 5.04, 7.55], [-4.37, 1.9, 8.12], [-4.37, 4.38, 9.5], [-6.12, 0.33, 9.7], [-6.12, 2.8, 11.05], [-4.37, 6.0, 11.65], [-4.42, 3.51, 14.54], [-6.28, 0.18, 15.08], [-6.23, 4.09, 16.54], [-4.63, 1.72, 16.49], [-4.37, 5.59, 17.93], [-6.01, 2.45, 18.64], [-2.62, 5.04, 7.55], [-0.87, 1.9, 8.12], [-0.87, 4.38, 9.5], [-2.62, 0.33, 9.7], [-2.62, 2.8, 11.05], [-0.87, 6.0, 11.65], [-0.78, 3.44, 14.51], [-2.59, 0.33, 15.12], [-2.54, 4.13, 16.39], [-0.6, 1.73, 16.58], [-0.87, 5.64, 18.05], [-2.66, 2.3, 18.2], [-9.61, 5.04, 7.55], [-7.87, 1.9, 8.12], [-7.87, 4.38, 9.5], [-9.62, 0.33, 9.7], [-9.62, 2.8, 11.05], [-7.87, 6.0, 11.65], [-7.88, 3.3, 14.61], [-9.51, 0.2, 15.08], [-9.55, 4.12, 16.54], [-7.9, 1.72, 16.82], [-7.83, 5.62, 18.34], [-9.72, 2.57, 18.71], [-2.75, 3.88, 30.85], [-4.5, 5.15, 30.58], [-5.37, 3.25, 30.31], [-3.62, 2.0, 29.22], [-4.5, 0.11, 28.95], [-3.62, 4.55, 28.68], [-5.37, 3.3, 27.59], [-4.5, 1.41, 27.32], [-5.37, 5.84, 27.04], [-3.62, 4.59, 25.95], [-4.5, 2.7, 25.68], [-6.24, 3.97, 25.41], [-5.37, 5.89, 24.32], [-4.5, 3.99, 24.05], [-5.37, 2.1, 23.78], [-6.24, 4.02, 22.69], [-4.5, 5.29, 22.42], [-3.62, 3.39, 22.15], [-5.37, 2.14, 21.05], [-4.5, 0.25, 20.78], [-5.37, 4.69, 20.51], [-8.0, 3.88, 30.85], [-9.74, 5.15, 30.58], [-0.13, 3.25, 30.31], [-8.87, 2.0, 29.22], [-9.74, 0.11, 28.95], [-8.87, 4.55, 28.68], [-0.13, 3.3, 27.59], [-9.74, 1.41, 27.32], [-0.13, 5.84, 27.04], [-8.87, 4.59, 25.95], [-9.74, 2.7, 25.68], [-1.0, 3.97, 25.41], [-0.13, 5.89, 24.32], [-9.74, 3.99, 24.05], [-0.13, 2.1, 23.78], [-1.0, 4.02, 22.69], [-9.74, 5.29, 22.42], [-8.87, 3.39, 22.15], [-0.13, 2.14, 21.05], [-9.74, 0.25, 20.78], [-0.13, 4.69, 20.51], [-5.37, 0.71, 30.85], [-7.12, 1.98, 30.58], [-8.0, 0.09, 30.31], [-6.24, 5.17, 29.22], [-7.12, 3.28, 28.95], [-6.24, 1.38, 28.68], [-8.0, 0.13, 27.59], [-7.12, 4.57, 27.32], [-8.0, 2.68, 27.04], [-6.24, 1.43, 25.95], [-7.12, 5.86, 25.68], [-8.87, 0.81, 25.41], [-8.0, 2.72, 24.32], [-7.12, 0.83, 24.05], [-8.0, 5.27, 23.78], [-8.87, 0.85, 22.69], [-7.12, 2.12, 22.42], [-6.24, 0.23, 22.15], [-8.0, 5.31, 21.05], [-7.12, 3.42, 20.78], [-8.0, 1.52, 20.51], [-0.13, 0.71, 30.85], [-1.87, 1.98, 30.58], [-2.75, 0.09, 30.31], [-1.0, 5.17, 29.22], [-1.87, 3.28, 28.95], [-1.0, 1.38, 28.68], [-2.75, 0.13, 27.59], [-1.87, 4.57, 27.32], [-2.75, 2.68, 27.04], [-1.0, 1.43, 25.95], [-1.87, 5.86, 25.68], [-3.62, 0.81, 25.41], [-2.75, 2.72, 24.32], [-1.87, 0.83, 24.05], [-2.75, 5.27, 23.78], [-3.62, 0.85, 22.69], [-1.87, 2.12, 22.42], [-1.0, 0.23, 22.15], [-2.75, 5.31, 21.05], [-1.87, 3.42, 20.78], [-2.75, 1.52, 20.51]], "relaxed_positions_A": [[-6.12, 5.04, 7.55], [-4.37, 1.9, 8.12], [-4.37, 4.38, 9.5], [-6.12, 0.33, 9.7], [-6.12, 2.8, 11.05], [-4.37, 6.0, 11.65], [-4.43, 3.34, 14.55], [-6.26, 0.01, 15.06], [-6.29, 3.9, 16.49], [-4.64, 1.56, 16.52], [-4.45, 5.42, 17.93], [-6.08, 2.28, 18.59], [-2.62, 5.04, 7.55], [-0.87, 1.9, 8.12], [-0.87, 4.38, 9.5], [-2.62, 0.33, 9.7], [-2.62, 2.8, 11.05], [-0.87, 6.0, 11.65], [-0.84, 3.27, 14.48], [-2.63, 0.16, 15.11], [-2.53, 3.95, 16.43], [-0.69, 1.6, 16.57], [-0.87, 5.47, 18.0], [-2.69, 2.11, 18.26], [-9.61, 5.04, 7.55], [-7.87, 1.9, 8.12], [-7.87, 4.38, 9.5], [-9.62, 0.33, 9.7], [-9.62, 2.8, 11.05], [-7.87, 6.0, 11.65], [-7.92, 3.18, 14.53], [-9.57, 0.05, 15.05], [-9.61, 3.94, 16.48], [-7.93, 1.6, 16.74], [-7.92, 5.46, 18.13], [-9.73, 2.37, 18.63], [-2.71, 3.97, 30.89], [-4.46, 5.24, 30.62], [-5.34, 3.35, 30.35], [-3.58, 2.1, 29.25], [-4.46, 0.21, 28.98], [-3.58, 4.64, 28.71], [-5.34, 3.39, 27.62], [-4.46, 1.5, 27.35], [-5.34, 5.94, 27.08], [-3.58, 4.69, 25.99], [-4.46, 2.8, 25.72], [-6.21, 4.05, 25.45], [-5.35, 5.98, 24.36], [-4.47, 4.06, 24.11], [-5.36, 2.17, 23.81], [-6.17, 4.14, 22.76], [-4.46, 5.39, 22.44], [-3.63, 3.46, 22.18], [-5.41, 2.21, 21.06], [-4.45, 0.31, 21.05], [-5.35, 4.73, 20.52], [-7.96, 3.97, 30.89], [-9.71, 5.24, 30.62], [-0.09, 3.35, 30.35], [-8.83, 2.1, 29.25], [-9.71, 0.21, 28.98], [-8.83, 4.64, 28.71], [-0.09, 3.39, 27.62], [-9.71, 1.5, 27.35], [-0.09, 5.94, 27.08], [-8.83, 4.69, 25.99], [-9.71, 2.8, 25.72], [-0.96, 4.04, 25.45], [-0.1, 5.98, 24.36], [-9.71, 4.06, 24.11], [-0.09, 2.16, 23.81], [-0.93, 4.13, 22.77], [-9.7, 5.37, 22.43], [-8.87, 3.46, 22.16], [-0.14, 2.22, 21.06], [-9.73, 0.25, 21.04], [-0.23, 4.76, 20.54], [-5.34, 0.81, 30.89], [-7.08, 2.08, 30.62], [-7.96, 0.19, 30.35], [-6.21, 5.27, 29.25], [-7.08, 3.37, 28.98], [-6.21, 1.48, 28.71], [-7.96, 0.23, 27.62], [-7.08, 4.67, 27.35], [-7.96, 2.77, 27.08], [-6.21, 1.52, 25.99], [-7.08, 5.96, 25.72], [-8.83, 0.87, 25.45], [-7.97, 2.82, 24.37], [-7.09, 0.9, 24.1], [-7.97, 5.32, 23.8], [-8.8, 0.95, 22.75], [-7.09, 2.22, 22.48], [-6.27, 0.26, 22.12], [-8.05, 5.36, 20.9], [-7.09, 3.47, 21.09], [-8.02, 1.57, 20.6], [-0.09, 0.81, 30.89], [-1.84, 2.08, 30.62], [-2.71, 0.19, 30.35], [-0.96, 5.27, 29.25], [-1.84, 3.37, 28.98], [-0.96, 1.48, 28.71], [-2.71, 0.23, 27.62], [-1.84, 4.67, 27.35], [-2.71, 2.77, 27.08], [-0.96, 1.52, 25.99], [-1.84, 5.96, 25.72], [-3.59, 0.88, 25.46], [-2.73, 2.82, 24.38], [-1.84, 0.9, 24.12], [-2.73, 5.32, 23.81], [-3.57, 0.96, 22.8], [-1.82, 2.22, 22.5], [-1.01, 0.29, 22.17], [-2.77, 5.37, 21.02], [-1.84, 3.43, 21.06], [-2.76, 1.57, 20.7]], "largest_force_eV_per_A": 0.047}, "notes_on_the_results": {"warnings": ["MoTe₂ has few states at its Fermi level, which its faces, strain or doping can therefore move, and it's calculated without spin–orbit coupling."]}, "run_times": ["structure search with the learned potential PET-MAD and D3 (120 atoms): 167 s on 16 vCPUs (AMD EPYC).", "r²SCAN+rVV10 relaxation of a slab in our DFT code, 5 runs (36 to 120 atoms): 31 to 2,378 s each on 16 vCPUs (AMD EPYC).", "r²SCAN+rVV10 single point of a slab in our DFT code, 2 runs (120 atoms): 838 to 995 s each on 60 vCPUs (Intel Xeon).", "r²SCAN+rVV10 single point of a slab in our DFT code, 3 runs (36 to 84 atoms): 66 to 417 s each on 16 vCPUs (AMD EPYC).", "r²SCAN+rVV10 single point of a slab in our DFT code, with no result as it stopped with an error: 868 s on 60 vCPUs (Intel Xeon)."]}